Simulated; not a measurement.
{"formula": "PrAsO4", "space_group": "I4_1/a", "property": "lattice thermal conductivity", "of": {"temperature_K": 300}, "method": {"name": "the phonons' Boltzmann equation with three-phonon, four-phonon and isotope scattering, and wave-like tunnelling between branches, on forces from r²SCAN", "program": "Our DFT code, phono3py 4.13 and FourPhonon 1.3, with our own scripts for the force constants", "known_error": "In our test of r²SCAN near 300 K on 44 crystals that are bonded in three dimensions, it lay typically 13% above single crystals' measured values and 50% above polycrystals', and one in ten was off by a factor of 2."}, "notes": ["The crystal is taken as perfectly ordered, and any mixing of its elements on one kind of site, as in a solid solution, would usually lower the conductivity, and greatly if their masses differ widely.", "The conductivity is a mean over directions, for the perfect lattice as it is at 0 K, whether or not that survives to this temperature.", "The force constants were fitted to the forces in 118 randomly displaced supercells, with Born charges found by perturbation theory in our DFT code with r²SCAN.", "The strongest bonds set the cubic forces' share, which says little of a loosely held atom.", "The carriers' medians are weighted by the heat that each mode carries, and that of the free path needn't be the product of the other two. These medians follow whichever modes still carry the heat, so more scattering can raise them.", "Branches are counted from the lowest at each wavevector.", "The phonons' mesh has 810 wavevectors, and a listed mode's share of the heat is that of all its equivalent wavevectors together. The modes nearest Γ also stand for the longer waves that the mesh misses, so their shares, and those of the lowest frequencies, depend on the mesh.", "Tunnelling between branches is in the conductivity, and is left out of the shares of the heat and of the medians.", "The 4f levels of Pr, which scatter phonons and hold heat in a real crystal, are left out.", "Wavevectors q are in the reciprocal axes of the conventional cell.", "Our tests of these vibrations against measurement had no crystal with a partly filled 4f shell in the core.", "The remaining notes are on the crystal's structure and ground state.", "Pr is calculated as trivalent, with its 4f electrons held in the core, so their moment and levels are left out. Its PAW file is pslibrary's, regenerated with an added f projector that was set by agreement with VASP.", "Pr's filled 4f level can really lie above the anions' bands, and narrow the gap greatly.", "The gap in r²SCAN is usually too narrow, unless a real 4f level lies inside it."], "values": {"conductivity_W_per_m_K": 8.3, "conductivity_by_axis_W_per_m_K": {"a": 9.1, "b": 9.1, "c": 6.6}, "isotopically_pure_conductivity_W_per_m_K": 8.3, "conductivity_in_100_nm_grains_W_per_m_K": 5.4, "conductivity_by_axis_within_one_100_nm_grain_W_per_m_K": {"a": 6.0, "b": 6.0, "c": 4.4}, "frequency_below_which_heat_is_carried_in_100_nm_grains_cm-1": {"50%": 89, "90%": 225}, "percent_of_heat_by_the_lowest_three_branches_in_100_nm_grains": 64, "lattice_thermal_diffusivity_mm2_per_s": 3.5, "isochoric_heat_capacity_MJ_per_m3_K": 2.37, "heat_carriers": {"median_free_path_nm": 40, "median_speed_km_per_s": 3.0, "median_lifetime_ps": 11, "percent_of_heat_capacity_that_carries_half_the_heat": 1.2}, "frequency_below_which_heat_is_carried_cm-1": {"50%": 71, "90%": 181}, "percent_of_heat_by_frequency_cm-1": {"0 to 50": 32, "50 to 100": 39, "100 to 150": 15, "150 to 200": 6, "200 to 250": 3, "250 to 300": 1, "over 300": 4}, "percent_of_heat_by_branch": {"1": 26, "2": 25, "3": 24, "4": 3, "5": 4, "6": 4, "7 to 36": 14}, "modes_that_carry_the_most_heat": [{"branch": 3, "at": "q = (1/9, 0, 0)", "equivalent_wavevectors": 4, "frequency_cm-1": 45, "speed_km_per_s": 6.3, "lifetime_ps": 38, "percent_of_heat": 5.0}, {"branch": 2, "at": "q = (1/9, 0, 0)", "equivalent_wavevectors": 4, "frequency_cm-1": 25, "speed_km_per_s": 4.5, "lifetime_ps": 62, "percent_of_heat": 4.2}, {"branch": 3, "at": "q = (1/9, 0, 1/5)", "equivalent_wavevectors": 8, "frequency_cm-1": 56, "speed_km_per_s": 6.0, "lifetime_ps": 18, "percent_of_heat": 3.3}, {"branch": 2, "at": "q = (1/9, 0, 1/5)", "equivalent_wavevectors": 8, "frequency_cm-1": 33, "speed_km_per_s": 3.7, "lifetime_ps": 35, "percent_of_heat": 2.5}, {"branch": 3, "at": "q = (0, 0, 1/5)", "equivalent_wavevectors": 2, "frequency_cm-1": 33, "speed_km_per_s": 5.8, "lifetime_ps": 61, "percent_of_heat": 2.4}, {"branch": 1, "at": "q = (1/9, 1/9, 0)", "equivalent_wavevectors": 4, "frequency_cm-1": 29, "speed_km_per_s": 3.8, "lifetime_ps": 60, "percent_of_heat": 2.4}, {"branch": 1, "at": "q = (1/9, 0, 1/5)", "equivalent_wavevectors": 8, "frequency_cm-1": 27, "speed_km_per_s": 2.9, "lifetime_ps": 49, "percent_of_heat": 2.2}, {"branch": 3, "at": "q = (1/9, 1/9, 1/5)", "equivalent_wavevectors": 8, "frequency_cm-1": 72, "speed_km_per_s": 5.8, "lifetime_ps": 12, "percent_of_heat": 1.9}], "heat_capacity_weighted_anharmonic_linewidth_percent_of_frequency": 1.2, "cubic_forces_at_classical_thermal_displacements_percent_of_harmonic": 14, "four_phonon_percent_of_heat_carrying_phonons_scattering": 3, "tunnelling_percent_of_conductivity": 3}, "structure": {"origin_choice": 2, "cell": {"a": 5.15, "c": 11.743}, "sites": [["Pr", "4a", 0, 0.25, 0.125], ["As", "4b", 0, 0.25, 0.625], ["O", "16f", 0.1324, 0.0049, 0.702]], "relaxed_in": "r²SCAN", "starting_structure": "a calculated one from the Materials Project"}, "ground_state": {"method": "r²SCAN", "program": "our DFT code", "energy_above_hull_meV_per_atom": 0, "magnetic_order_without_4f_moments": "none"}, "notes_on_the_results": {"notes": ["The conductivity would be 3% higher without four-phonon scattering, and unchanged in the relaxation-time approximation.", "Our own correction for the longest sound waves, which phono3py's mesh samples poorly, gives 12% of the conductivity.", "The grains' walls are taken to scatter every phonon. The conductivity in grains includes 0.24 W/(m K) of tunnelling, which was calculated again with the walls' scattering added to the modes' widths. The values by axis within one grain include tunnelling.", "By the fitted force constants, the lowest optical mode at Γ is 119 cm⁻¹, moving the atoms mostly perpendicular to c, with 82% of its kinetic energy on Pr; and the lowest mode of the waves that double the cell, at the zone-boundary point q = (0, 0, 1), is 79 cm⁻¹, moving the atoms mostly perpendicular to c, with 73% of its kinetic energy on Pr, 15% on As and 13% on O. A mode can be low because its atoms are heavy, so these shares needn't show which atom is held most loosely.", "A separate calculation of its harmonic spectrum, by frozen waves, found no imaginary mode at its own wavevectors."]}, "run_times": {"this_property": ["Drawing of randomly displaced supercells: 2 s on 4 vCPUs (AMD EPYC).", "Our DFT code, r²SCAN single point, 122 runs: from 8 s (36 atoms, 2×2×2 k-mesh) to 83 s (60 atoms, 6 k-points) on 4 vCPUs, summing to 50 min.", "Our DFT code, r²SCAN DFPT permittivity and Born charges with their ground state (12 atoms, 75 k-points): 95 s on 4 vCPUs (AMD EPYC 9R45).", "phono3py and FourPhonon, phonon Boltzmann transport with three-phonon scattering and randomly sampled four-phonon processes, after a fit of force constants to given forces (12 atoms, 810 three-phonon q-points): 2.7 min on 16 vCPUs (Intel Xeon).", "Together these used 4.1 vCPU-hours."]}}